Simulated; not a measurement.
{"formula": "LaPt3Si", "space_group": "P4mm", "property": "relaxed structure and formation energy", "method": {"name": "r²SCAN", "program": "our DFT code", "known_error": "On alloys and other crystals with few anions or none in our tests, it missed measured formation enthalpies by 0.05 eV per atom and volumes by 1.5% on average. Its competing phases and elements may have used one too. Put on one zero, their energies agreed within 0.13 meV per atom in nine of ten, but about one magnetic run in fifty ended in another state."}, "notes": ["A learned potential took the relaxation's first steps, and DFT finished it. No distortion of lower symmetry was looked for, except any that an order of spins or orbitals brings, so the crystal may be unstable against one.", "The values with spin–orbit coupling rest on a further run, with no atom moved. All the others leave it out. In our tests on six compounds, our DFT code and VASP differed by 0.01 eV per atom on average in the coupling's effect on the formation energy.", "The hull is built from a list of measured and predicted phases of these elements, in the same method. Most of those were relaxed by a learned potential and then loosely by DFT, which in a few left the potential's cell as it was.", "In our tests the cohesive energies of 22 transition metals missed by 0.4 eV per atom on average, and a compound carries its elements' errors in proportion.", "The states at the Fermi level are averaged over about 0.1 eV.", "A label such as Pt1 counts that element's sites, in the structure's order.", "The formation energy is relative to double hcp La, fcc Pt and diamond Si.", "Our list of phases has no other structure of this formula, so none was compared.", "The relaxed crystal is itself among the listed phases, one from the Materials Project."], "structure": {"cell": {"a": 4.137, "c": 5.475}, "sites": [["La", "1a", 0, 0, 0], ["Pt", "1b", 0.5, 0.5, 0.1403], ["Pt", "2c", 0.5, 0, 0.496], ["Si", "1b", 0.5, 0.5, 0.7174]], "relaxed_in": "r²SCAN", "before_relaxation": {"source": "a calculated one from the Materials Project", "space_group": "P4mm", "cell": {"a": 4.143, "c": 5.454}, "sites": [["La", "1a", 0, 0, 0], ["Pt", "1b", 0.5, 0.5, 0.1461], ["Pt", "2c", 0.5, 0, 0.4999], ["Si", "1b", 0.5, 0.5, 0.7219]]}}, "values": {"formation_energy_eV_per_atom": -1.175, "energy_above_hull_meV_per_atom": 0, "cohesive_energy_eV_per_atom": 6.3, "band_gap_eV": 0.0, "states_at_fermi_level_per_eV_per_atom": 0.62, "unenhanced_sommerfeld_coefficient_mJ_per_K2_per_mol_of_atoms": 1.47, "density_g_per_cm3": 13.33, "volume_Å3_per_atom": 18.74, "magnetic_order": "none", "formation_energy_with_spin_orbit_eV_per_atom": -1.141, "band_gap_with_spin_orbit_eV": 0.0, "states_at_fermi_level_with_spin_orbit_per_eV_per_atom": 0.6, "dimensions_of_bonding": 3, "is_polar": true, "nearest_neighbours_Å": {"Pt–Si": 2.32, "La–Pt": 3.02}, "neighbours": {"La": "12 Pt (4 at 3.02, 4 at 3.41 and 4 at 3.45 Å) and 4 Si at 3.31 Å", "Pt1": "1 Si at 2.32 Å, 4 Pt at 2.84 Å and 4 La at 3.02 Å", "Pt2": "2 Si at 2.40 Å (119° apart), 6 Pt (2 at 2.84 and 4 at 2.93 Å) and 4 La (2 at 3.41 and 2 at 3.45 Å)", "Si": "5 Pt (1 at 2.32 and 4 at 2.40 Å) and 4 La at 3.31 Å [1 more Pt at 3.16 Å]"}, "lowest_mixture_of_other_formulas": [{"formula": "LaPt2Si", "space_group": "Cmcm", "share_of_atoms": 0.49, "formation_energy_eV_per_atom": -1.232, "structure_is_from": "OQMD"}, {"formula": "La2Pt8Si", "space_group": "Amm2", "share_of_atoms": 0.359, "formation_energy_eV_per_atom": -1.033, "structure_is_from": "OQMD"}, {"formula": "La3Pt23Si11", "space_group": "Fm-3m", "share_of_atoms": 0.151, "formation_energy_eV_per_atom": -0.992, "structure_is_by_analogy": true}], "energy_above_that_mixture_meV_per_atom": -51}, "measured": ["Measured: Sommerfeld coefficient 1.8 mJ/(K²·mol of atoms) (specific heat).", "Measured: band gap 0 eV (a metal, no gap)."], "notes_on_the_results": {"notes": ["No lower state came from starting with parallel spins."]}, "run_times": {"relaxation_and_ground_state": ["Our DFT code, r²SCAN single point, 5 runs (5 atoms): from 5 s (360 k-points, light settings) to 13 s (864 k-points) on 4 vCPUs, summing to 41 s.", "Our DFT code, r²SCAN relaxation (5 atoms, 392 k-points, 5 steps): 25 s on 4 vCPUs (Intel Xeon Platinum 8259CL).", "Our DFT code, r²SCAN single point with band energies (5 atoms, 490 k-points, bands at 205 k-points): 24 s on 4 vCPUs (Intel Xeon Platinum 8259CL).", "Our DFT code, r²SCAN single point with density of states (5 atoms, 216 k-points, 1,728-point k-mesh for the density of states): 15 s on 4 vCPUs (Intel Xeon 6975P-C).", "Our DFT code, r²SCAN+SOC single point with density of states (5 atoms, 216 k-points, 1,728-point k-mesh for the density of states): 18 s on 16 vCPUs (Intel Xeon).", "Together these used 12 vCPU-minutes."]}}